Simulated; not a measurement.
{"formula": "CaLa2O4", "space_group": "Fd-3m", "property": "Bader charges", "method": {"name": "r²SCAN, with Bader's analysis of the density", "program": "our DFT code", "known_error": "In our tests on over 100 crystals, our DFT code's and VASP's mean charges of an element differed by 0.01 e in the median, and by about 0.3 e at most, in perchlorates, where our DFT code's match a calculation with all the electrons."}, "notes": ["A Bader charge is not an oxidation state: in a salt it's usually smaller, and in an alloy it also counts how the atoms share the space.", "Our own script averages the atoms' charges, and gives any maximum of the density on a bond between two like atoms of a non-metal or metalloid to those atoms.", "The remaining notes are on the crystal's structure and ground state.", "The gap in r²SCAN is typically 20 to 30% too narrow, by our tests."], "caution": "The crystal's structure or ground state is in some doubt; see the notes after the results.", "values": {"mean_charges_e": {"Ca": 1.61, "La": 2.07, "O": -1.44}, "mean_basin_volumes_Å3": {"Ca": 15.5, "La": 18.9, "O": 19.3}}, "structure": {"origin_choice": 2, "cell": {"a": 10.143}, "sites": [["Ca", "8a", 0.125, 0.125, 0.125], ["La", "16d", 0.5, 0.5, 0.5], ["O", "32e", 0.2598, 0.2598, 0.2598]], "relaxed_in": "r²SCAN", "starting_structure": "a calculated one from the Open Quantum Materials Database"}, "ground_state": {"method": "r²SCAN", "program": "our DFT code", "energy_above_hull_meV_per_atom": 158, "magnetic_order": "none"}, "notes_on_the_results": {"notes": ["The remaining notes are on the crystal's structure and ground state.", "Another structure of this formula, one built by analogy with a form of BaLa₂O₄, in space group Pnma, lies 27 meV per atom below the crystal."]}, "run_times": {"this_property": ["Our DFT code, r²SCAN single point with Bader charges (14 atoms, 6×6×6 k-mesh): 11 s on 4 vCPUs (AMD EPYC)."]}}